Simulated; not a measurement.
{"formula": "C2H2BNF4", "space_group": "P2_1", "property": "electric field gradients and quadrupole couplings", "method": {"name": "r²SCAN+rVV10", "program": "dft", "known_error": "In our tests on 74 crystals, 83 quadrupole couplings of various elements lay typically 10% from the measured ones, and within 25% four times in five, though small ones can be far off."}, "notes": ["The gradients are for atoms at rest. Vzz is the tensor's principal value of largest size. A coupling is the size of eQVzz/h, for the isotope's tabulated quadrupole moment Q (Stone, IAEA, INDC(NDS)-0833, 2021). A site's number counts its element's sites in the structure's order.", "Our tests had no ²H, and no ¹⁴N in a molecule. Where water or a CH₃, NH₃ or NH₄ group turns, a measured coupling is an average, and can be far smaller.", "The remaining notes are on the crystal's structure and ground state.", "In a crystal of molecules, the gap in r²SCAN+rVV10 was typically 35 to 45% narrower than by G₀W₀ in our tests."], "caution": "Some of these results are doubtful; see the notes after them.", "values": {"sites": {"C1": {"Vzz_1e21_V_per_m2": 5.0, "asymmetry": 0.82}, "C2": {"Vzz_1e21_V_per_m2": -4.25, "asymmetry": 0.06}, "H1": {"Vzz_1e21_V_per_m2": 2.58, "asymmetry": 0.07, "isotope": "2H", "quadrupole_coupling_size_MHz": 0.179, "highest_NQR_line_MHz": 0.137}, "H2": {"Vzz_1e21_V_per_m2": 2.63, "asymmetry": 0.08, "isotope": "2H", "quadrupole_coupling_size_MHz": 0.182, "highest_NQR_line_MHz": 0.14}, "B": {"Vzz_1e21_V_per_m2": 0.93, "asymmetry": 0.04, "Vzz_axis": "at 73° to its shortest bond (to F)", "isotope": "11B", "quadrupole_coupling_size_MHz": 0.909, "highest_NQR_line_MHz": 0.455}, "N": {"Vzz_1e21_V_per_m2": -3.23, "asymmetry": 0.73, "isotope": "14N", "quadrupole_coupling_size_MHz": 1.6, "highest_NQR_line_MHz": 1.49}, "F1": {"Vzz_1e21_V_per_m2": 31.4, "asymmetry": 0.04}, "F2": {"Vzz_1e21_V_per_m2": 14.6, "asymmetry": 0.08}, "F3": {"Vzz_1e21_V_per_m2": 14.9, "asymmetry": 0.11}, "F4": {"Vzz_1e21_V_per_m2": 14.6, "asymmetry": 0.1}}}, "structure": {"cell": {"a": 5.067, "b": 5.498, "c": 7.623, "beta": 94.83}, "sites": [["C", "2a", 0.0458, 0, 0.2077], ["C", "2a", 0.2487, 0.8129, 0.2376], ["H", "2a", -0.0298, 0.0451, 0.3336], ["H", "2a", 0.1341, 0.1589, 0.1504], ["B", "2a", 0.371, 0.9581, 0.7212], ["N", "2a", 0.4057, 0.6649, 0.2595], ["F", "2a", 0.1552, 0.4102, 0.9072], ["F", "2a", 0.162, 0.0531, 0.6156], ["F", "2a", 0.3049, 0.9096, 0.8887], ["F", "2a", 0.4826, 0.7594, 0.6457]], "relaxed_in": "r²SCAN+rVV10", "starting_structure": "a measured one from the Crystallography Open Database"}, "ground_state": {"method": "r²SCAN+rVV10", "program": "dft", "energy_above_hull_meV_per_atom": 282, "magnetic_order": "none"}, "notes_on_the_results": {"notes": ["Among the atoms of B, Vzz lies along 2 different directions.", "By Löwdin's projections, B's p orbital along the axis of Vzz holds 0.58 electrons, and the two across it 0.51 each on average. These counts move charge from anions to cations, so they compare only between sites with like neighbours, and to about 0.03 electron. In our tests an imbalance of under 0.2 electron followed the gradient poorly.", "Where the asymmetry is near 1, Vzz's sign and axis say little.", "The remaining notes are on the crystal's structure and ground state.", "Its volume ends 9% smaller than in the measured structure from which it began. The calculation leaves out thermal and zero-point expansion."]}, "run_times": {"this_property": ["r²SCAN+rVV10 single point with electric field gradients (20 atoms, 200 k-points): 14 s on 16 vCPUs (Intel Xeon).", "r²SCAN+rVV10 single point (20 atoms, 200 k-points): 13 s on 16 vCPUs (AMD EPYC).", "Together these used 7.2 vCPU-minutes."]}}